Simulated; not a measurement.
{"formula": "Pb5Zr2Ti3O15", "space_group": "Pmm2", "property": "surface energy and band edges", "of": {"face": "(0 1 0)", "termination": "half a plane of PbO, with ZrO2 at 2.07 Å, PbO at 4.15 Å and TiO2 at 6.05 Å beneath it as cut"}, "method": {"name": "r²SCAN on a slab, with HSE06 for the band edges that are marked so", "program": "dft", "known_error": "In our tests on ten faces, ionisation energies were on average 0.4 eV off in HSE06 and 0.8 in r²SCAN, and up to 1.1 and 1.7 too low (MgO), and seven faces' affinities 0.3 and 0.4 eV off on average, and up to 0.9 and 1.2; the surface energy is untested."}, "notes": ["The cut leaves half of one plane on each side, and a face that ends in a whole plane can have very different values.", "The cut breaks 17.3 Pb–O (2.55 to 2.90 Å) and 5.8 Zr–O (2.10 Å) bonds per nm², for the two new faces together.", "The slab is bare and stoichiometric. A learned potential (PET-OMat) chose its cut and starting positions, from which r²SCAN relaxed it, with its middle held. A reconstruction may have been missed.", "The remaining notes are on the crystal's structure and ground state.", "The gap in r²SCAN is typically 20 to 30% too narrow, by our tests."], "caution": "Some of these results are doubtful; see the notes after them.", "values": {"surface_energy_J_per_m2": 0.87, "ionisation_energy_eV": 5.7, "electron_affinity_eV": 3.28, "ionisation_energy_hse06_eV": 6.09, "electron_affinity_hse06_eV": 2.74, "gap_at_face_eV": 2.42, "tensile_surface_stress_averaged_over_directions_N_per_m": 2.7, "outer_atoms_move_out_from_slab_middle_A": {"Pb": -0.26, "O": -0.12}}, "structure": {"cell": {"a": 3.986, "b": 19.749, "c": 4.356}, "sites": [["Pb", "1a", 0, 0, 0], ["Pb", "2g", 0, 0.2096, -0.0001], ["Pb", "2g", 0, 0.4034, -0.0016], ["Zr", "2h", 0.5, 0.1049, 0.4406], ["Ti", "1d", 0.5, 0.5, 0.447], ["Ti", "2h", 0.5, 0.3066, 0.4475], ["O", "1b", 0, 0.5, 0.3573], ["O", "1c", 0.5, 0, 0.3588], ["O", "1d", 0.5, 0.5, 0.8467], ["O", "2g", 0, 0.1051, 0.3404], ["O", "2g", 0, 0.3064, 0.3561], ["O", "2h", 0.5, 0.1039, 0.89], ["O", "2h", 0.5, 0.2108, 0.3495], ["O", "2h", 0.5, 0.3062, 0.8479], ["O", "2h", 0.5, 0.4034, 0.3455]], "relaxed_in": "r²SCAN", "starting_structure": "a calculated one from the Materials Project", "slab": {"atoms": 100, "thickness_A": 39.5, "surface_cell": {"a": 3.99, "b": 8.71, "gamma": 90.0}}}, "ground_state": {"method": "r²SCAN", "program": "dft", "energy_above_hull_meV_per_atom": 27, "magnetic_order": "none"}, "notes_on_the_results": {"notes": ["The values leave out spin–orbit coupling, which takes the crystal's gap from 2.42 to 2.40 eV, and can move both band edges.", "Another cut of this face, which the learned potential puts about as low or lower, wasn't calculated to the end or failed a check."]}, "run_times": {"this_property": ["The learned potential PET-OMat, first guess at the structure, which DFT may not use (25 atoms): 10 s on 4 vCPUs (AMD EPYC).", "The learned potential PET-OMat, screening and relaxations of candidate slabs, 4 runs (at most 128 atoms): from 90 s (1 face) to 8.7 min (14 faces) on 16 vCPUs (AMD EPYC), summing to 15 min.", "r²SCAN single point, 19 runs: from 15 s (75 atoms, 3 k-points, cell with vacuum) to 8.8 min (125 atoms, 42 k-points, cell with vacuum) on 16 vCPUs (AMD EPYC), summing to 48 min.", "r²SCAN single point, 4 runs: from 22 s (25 atoms, 42 k-points) to 50 s (50 atoms, 8 k-points, cell with vacuum) on 4 vCPUs (AMD EPYC), summing to 2.2 min.", "r²SCAN relaxation in a fixed cell, 5 runs (cell with vacuum): from 36 s (50 atoms, 10 k-points, 9 steps) to 88 s (100 atoms, 10 k-points, 9 steps) on 16 vCPUs (AMD EPYC), summing to 4.8 min.", "r²SCAN single point with band energies, 2 runs (cell with vacuum): 2.5 min (125 atoms, 10 k-points, bands at 15 k-points) and 2.7 min (100 atoms, 18 k-points, bands at 26 k-points) on 16 vCPUs (AMD EPYC).", "r²SCAN single point with band energies, 2 runs (25 atoms, 30 k-points, bands at 1 k-point): 17 to 18 s each on 4 vCPUs (AMD EPYC).", "HSE06 single point with band energies (25 atoms, 30 k-points, bands at 5 k-points): 51 s on 16 vCPUs (AMD EPYC).", "HSE06 single point, 2 runs (cell with vacuum): 1.9 min (50 atoms, 8 k-points) and 2.2 min (75 atoms, 3 k-points) on 16 vCPUs (AMD EPYC).", "Together these used 21 vCPU-hours.", "These runs were for 7 cuts of its faces together."]}}